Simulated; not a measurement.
{"formula": "Ba3SbN", "space_group": "P6_3/mmc", "property": "large polarons", "method": {"name": "r²SCAN+rVV10, by Fröhlich's model and Feynman's solution of it, from the band masses, the Born charges and the vibrations at Γ, with the response to a field in r²SCAN", "program": "dft", "known_error": "In our tests on six simple semiconductors and halides, the electrons' coupling lay within 20% of the value that follows from measurements in five (listed by Devreese, arXiv:cond-mat/0004497) and was half of it in CuCl (whose measured phonon we took from memory), and holes, edges of d or f bands and compounds of Pb, Bi or Po weren't tested."}, "notes": ["Spin–orbit coupling is left out. Where the edge is made of the p, d or f levels of Sb, it can change a mass severalfold, and the other values change with the mass.", "Masses are in electron masses, at the polar phonons' energy from each band edge, and α is the Fröhlich coupling. The model leaves out short-range forces, which can trap a carrier whatever its α.", "The remaining notes are on the crystal's structure and ground state.", "Without spin–orbit coupling, a narrow gap in r²SCAN+rVV10 of a compound of Sb, Te, Hg or Tl can be too wide as well as too narrow."], "caution": "Some of these results are doubtful; see the notes after them.", "values": {"electron_frohlich_coupling": 1.21, "electron_polaron_binding_meV": 33, "electron_polaron_mass_m_e": 0.46, "hole_frohlich_coupling": 1.02, "hole_polaron_binding_meV": 27, "hole_polaron_mass_m_e": 0.33, "mean_longitudinal_polar_phonon_meV": 26}, "structure": {"cell": {"a": 7.529, "c": 6.627}, "sites": [["Ba", "6h", 0.8396, 0.6792, 0.25], ["Sb", "2c", "1/3", "2/3", 0.25], ["N", "2a", 0, 0, 0]], "relaxed_in": "r²SCAN+rVV10", "starting_structure": "a calculated one from the Materials Project"}, "ground_state": {"method": "r²SCAN+rVV10", "program": "dft", "energy_above_hull_meV_per_atom": 0, "magnetic_order": "none"}, "notes_on_the_results": {"notes": ["ε∞ is 9.00 and ε₀ is 32.5, and 1/ε∞ − 1/ε₀, as a mean over directions, is 0.0790. The longitudinal polar modes that screen most lie between 11 and 49 meV. One mean stands for them only roughly.", "Electrons, at Γ: the conductivity mass is 0.36, and α uses ⟨√m⟩² = 0.40, over 2 bands. Summed over the polar modes, α is 1.21, and with a mean phonon of 27 meV the length √(ħ/2mω) is 18.8 Å. The polaron is bound by 33.0 meV, and its mass is 0.46. With the band's anisotropy, the coupling is taken to add to the polaron's mass as α = 1.37 would in a round band. By direction and band, the masses run from about 0.22 to 1.2 or more, so one mass stands for them only roughly.", "Holes, at Γ: the conductivity mass is 0.27, and α uses ⟨√m⟩² = 0.29. Summed over the polar modes, α is 1.02, and with a mean phonon of 26 meV the length √(ħ/2mω) is 22.3 Å. The polaron is bound by 26.8 meV, and its mass is 0.33. With the band's anisotropy, the coupling is taken to add to the polaron's mass as α = 1.14 would in a round band.", "With so narrow a calculated gap, ε∞ and a light band's mass can be far off, and the polarons' values with them.", "The remaining notes are on the crystal's structure and ground state.", "Learned potentials relaxed some other structures of this formula and put them higher, and DFT didn't calculate them, so one may still be lower."]}, "run_times": {"this_property": ["r²SCAN+rVV10 finite-difference Γ-point phonons with their ground state (10 atoms, 80 k-points): 30 s on 16 vCPUs (AMD EPYC).", "r²SCAN DFPT permittivity and Born charges with their ground state (10 atoms, 80 k-points, 252-point k-mesh for the density and further k-points of its own for the field's response): 31 s on 16 vCPUs (AMD EPYC).", "r²SCAN+rVV10 single point with band energies, 2 runs (10 atoms, 36 k-points): 9 s (bands at 4 k-points) and 15 s (bands at 42 k-points) on 4 vCPUs (AMD EPYC).", "Together these used 18 vCPU-minutes."]}}